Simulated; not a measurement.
{"fragment": "CHCCHO", "formula": "C3H2O", "face": "Co(0001)", "about": "Part of a network of reactions for the thermal atomic layer deposition of Co on itself. The slab was cut from the crystal at rev-vdW-DF2's lattice (a = 2.478, c = 4.003 Å), and is 6.0 Å thick, with its lowest 50% of atoms held. It's a magnet in rev-vdW-DF2, with up to 1.7 μB on an atom, and the learned potentials that proposed its structures take no spin. In rev-vdW-DF2's tests of this slab with Cl, CO and an adatom, a finer k-mesh than the energies' moved an energy of adsorption by up to 0.02 eV (1.2%), a wider cell (where the site was the same) by 0.01 eV (0.7%), and more held layers by 0.02 eV (0.9%), where the percentages are of those energies' mean size. r²SCAN+rVV10 makes the clean slab a stronger magnet than rev-vdW-DF2 does (1.80 μB an atom against 1.67), and can stand apart on it: counted from CH₄ and H₂, it puts a C atom 0.67 eV higher, against at most 0.13 on the pure metals without spin.", "method": "Plane-wave PAW DFT. rev-vdW-DF2 made the structures and vibrations, from starts that learned potentials proposed, and r²SCAN+rVV10, optB88-vdW and RPBE are single points on those structures. optB88-vdW is close kin to rev-vdW-DF2, so their agreement shows little, and RPBE has no dispersion, so it binds large fragments too weakly. A star marks what is adsorbed. Each fragment is alone in its cell on a clean face, where a film that grows is crowded and rough. Energies are electronic, with no zero-point energy unless they say so. The slab is Co64, with its lowest 32 atoms held, in a cell of 0.85 nm² by 22.5 Å, with a dipole correction. Its k-mesh is 2×2 shifted for structures and 3×3 shifted for energies, which are extrapolated from a Gaussian smearing of 0.2 eV. Each energy had a search for lower electronic states. rev-vdW-DF2's also tested for a magnet, and the other methods have spin only where it found one. Free molecules and solids were relaxed in rev-vdW-DF2 too, in cells and meshes of their own, and each method has one cutoff for them and the slab. Atoms count as bonded within 1.22 times the sum of their covalent radii plus 0.1 Å, and hollows of different stacking aren't told apart. Wavenumbers are with the slab held still, so by the reduced mass the stretch of a bond to one of its atoms is too low, by up to about half where that atom is much the lighter.", "search": "The learned potential PET-MAD relaxed 112 starts, which were made by docking it at random sites. It then tried 64 changes to the lowest. Another learned potential relaxed 144 more starts. DFT relaxed 4 of the proposed structures.", "known_errors": ["Against 9 binding energies of H, O and small molecules on Ru, Rh and Ir, derived from measurements, the mean absolute error was 0.33 eV (29% of the mean size) in rev-vdW-DF2, 0.49 (43%) in r²SCAN+rVV10, 0.33 (29%) in optB88-vdW and 0.29 (25%) in RPBE. In rev-vdW-DF2, all of them were too strong. RPBE's error is mostly that of NH₃ and two alkanes, which it binds too weakly or not at all. In rev-vdW-DF2, 7 differences between them of over 0.2 eV (0.61 on average) were 25% off, and 100% had the right sign. So rev-vdW-DF2 missed our pass mark (0.2 eV and 25%, with differences under 50% off and 85% right in sign). Trends between faces are barely tested. No measured case had a halogen, a precursor or a large ligand, or was on Mo or a compound.", "A random 75 early fragments were searched again, about three times as hard and from another seed. In rev-vdW-DF2 that found a state over 0.1 eV lower (3% of a mean formation energy) in 6 of them, by at most 0.8 eV. The larger ones among them had had about 50 to 65 starts on PET-MAD, where later ones have 112."], "first_starts_that_became_something_else_on_PET-MAD": {"CHCCO* + H*": 1}, "adsorption_energy_eV": {"reaction": "CHCCHO(g) → CHCCHO*", "rev-vdW-DF2": -3.42, "r²SCAN+rVV10": -3.74, "optB88-vdW": -3.21, "RPBE": -1.97, "range": "1.77 eV, 57% of their mean size (0.53 eV without RPBE)", "signs": "agree"}, "formation_energy_eV": {"reaction": "3 CH4(g) + H2O(g) → CHCCHO* + 6 H2(g)", "rev-vdW-DF2": 3.51, "r²SCAN+rVV10": 3.91, "optB88-vdW": 3.57, "RPBE": 5.11, "range": "1.60 eV, 40% of their mean size (0.40 eV without RPBE)", "signs": "agree"}, "desorption": {"about": "Whole, by detailed balance with an ideal gas, assuming that every collision sticks with no barrier, on 15 sites a nm². It may react sooner. The adsorbate's atoms vibrate harmonically on a rigid slab, with imaginary modes and those under 50 cm⁻¹ raised to that, which understates the entropy of what is loosely bound.", "°C": [200, 300, 400], "rev-vdW-DF2_zero_point_change_on_adsorbing_eV": 0.03, "free_energy_of_adsorption_at_10_Pa_eV": {"rev-vdW-DF2": [-1.97, -1.67, -1.38], "r²SCAN+rVV10": [-2.3, -2.0, -1.7], "optB88-vdW": [-1.77, -1.47, -1.17], "RPBE": [-0.53, -0.23, 0.07]}, "log10_rate_constant_per_s": {"rev-vdW-DF2": [-17.0, -10.7, -6.4], "r²SCAN+rVV10": [-20.4, -13.6, -8.8], "optB88-vdW": [-14.8, -8.9, -4.8], "RPBE": [-1.6, 2.0, 4.5], "range": [18.8, 15.6, 13.3], "range_without_RPBE": [5.6, 4.7, 4.0]}}, "in_rev-vdW-DF2": {"bonded": "C to 3 Co (×2); C to 1 Co; O to 2 Co", "bonds_to_the_slab_Å": {"C1–Co(s)": [2.02, 2.04, 2.07], "C3–Co(s)": [1.93, 1.99, 2.2], "C4–Co(s)": [2.02], "O6–Co(s)": [2.01, 2.12]}, "own_bonds_Å": {"C1–H2": 1.1, "C1–C3": 1.4, "C3–C4": 1.43, "C4–H5": 1.1, "C4–O6": 1.36}, "bader_charge_e": -1.14, "bader_charges_e": {"C1": -0.38, "H2": 0.09, "C3": -0.39, "C4": 0.5, "H5": 0.08, "O6": -1.03}, "work_function_eV": {"clean": 5.21, "with_it": 4.71}, "d_band_centre_of_the_bonded_atoms_when_clean_eV": -1.39, "moment_of_the_cell_μB": {"clean": 106.89, "with_it": 105.22}, "largest_move_of_a_slab_atom_Å": 0.12, "wavenumbers_cm-1": "131 176 263 283 307 409 425 506 555 735 769 892 971 1054 1255 1420 3001 3030", "poses_and_their_eV_above_it_on_the_structures_mesh": [["C to 3 Co (×2); C to 1 Co; O to 2 Co", 0.0], ["C to 3 Co (×2); C to 1 Co; O to 2 Co", 0.03], ["C to 3 Co (×2); C to 1 Co; O to 2 Co", 0.05]], "structure_Å": "C1 0.00 0.00 1.49; H2 0.45 0.30 2.44; C3 -1.31 -0.48 1.38; C4 -2.51 -1.02 1.92; H5 -2.53 -1.79 2.70; O6 -3.70 -0.41 1.66; Co(s) 0.19 -1.44 0.08; Co(s) -1.11 0.87 0.01; Co(s) 1.34 0.72 0.09; Co(s) -2.27 -1.49 -0.03; Co(s) -4.80 -1.37 0.12; Co(s) -3.60 0.82 0.07"}, "run_times": ["a search for a fragment's poses with the learned potential PET-MAD (70 atoms): 392 s on 16 vCPUs (AMD EPYC).", "relaxations with a learned potential, and not DFT (70 atoms): 23 s on one shared H100.", "rev-vdW-DF2 relaxation of a slab, 5 runs (64 to 70 atoms): 82 to 918 s each on 16 vCPUs (AMD EPYC, Intel Xeon).", "rev-vdW-DF2 single point on a slab, with a search for lower electronic states, 3 runs (64 to 70 atoms): 138 to 294 s each on 16 vCPUs (Intel Xeon).", "r²SCAN+rVV10 single point on a slab, with a search for lower electronic states, 2 runs (64 to 70 atoms): 241 to 752 s each on 16 vCPUs (AMD EPYC, Intel Xeon).", "optB88-vdW single point on a slab, with a search for lower electronic states, 2 runs (64 to 70 atoms): 228 to 277 s each on 16 vCPUs (AMD EPYC, Intel Xeon).", "RPBE single point on a slab, with a search for lower electronic states, 2 runs (64 to 70 atoms): 124 to 161 s each on 16 vCPUs (AMD EPYC).", "rev-vdW-DF2 force constants of an adsorbate by finite differences in the DFT code (70 atoms): 713 s on 16 vCPUs (AMD EPYC)."]}